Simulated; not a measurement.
{"formula": "MgMnP", "space_group": "P4/nmm", "property": "electric field gradients and quadrupole couplings", "method": {"name": "r²SCAN", "program": "dft", "known_error": "In our tests on 74 crystals, none a known magnet or with a U, 83 quadrupole couplings lay typically 10% from the measured ones, but small ones can be far off, and in four salts with nearly degenerate d orbitals Fe's Mössbauer splittings were mostly 1.6 to 3 times too large."}, "notes": ["The gradients are for atoms at rest. Vzz is the tensor's principal value of largest size. A coupling is the size of eQVzz/h, for the isotope's tabulated quadrupole moment Q (Stone, IAEA, INDC(NDS)-0833, 2021).", "The gradients are those of the magnetic state, whose order, uneven filling of the orbitals or slight distortion can give a site a gradient or an asymmetry that the structure's symmetry forbids. Where it makes a site's atoms differ, the largest is given. An NQR line leaves out the hyperfine field of that order, which would split it.", "The remaining notes are on the crystal's structure and ground state.", "A non-collinear magnetic order, of which none was calculated, may be lower.", "r²SCAN can give a metal moments that are too large, or that the real one lacks, and can choose the wrong order.", "r²SCAN's large moments on Mn made several metals' volumes over 5% too large in our tests."], "caution": "Some of these results are doubtful; see the notes after them.", "values": {"sites": {"Mg": {"Vzz_1e21_V_per_m2": -1.52, "asymmetry": 0.1, "isotope": "25Mg", "quadrupole_coupling_size_MHz": 7.33, "highest_NQR_line_MHz": 2.19}, "Mn": {"Vzz_1e21_V_per_m2": 2.57, "asymmetry": 0.26, "Vzz_axis": "at 44° to its shortest bond (to P)", "isotope": "55Mn", "quadrupole_coupling_size_MHz": 20.5, "highest_NQR_line_MHz": 6.06}, "P": {"Vzz_1e21_V_per_m2": 1.73, "asymmetry": 0.58}}}, "structure": {"origin_choice": 2, "cell": {"a": 3.839, "c": 6.283}, "sites": [["Mg", "2c", 0.25, 0.25, 0.3401], ["Mn", "2a", 0.75, 0.25, 0], ["P", "2c", 0.25, 0.25, 0.754]], "relaxed_in": "r²SCAN", "starting_structure": "a calculated one from the Alexandria database"}, "ground_state": {"method": "r²SCAN", "program": "dft", "energy_above_hull_meV_per_atom": 67, "magnetic_order": "antiferromagnetic"}, "notes_on_the_results": {"notes": ["By Löwdin's projections, Mn's d orbitals hold 5.90 electrons, and dxy + dx²−y² − (dxz + dyz)/2 − dz² is +0.10, with z along the axis of Vzz. These counts move charge from anions to cations, so they compare only between sites with like neighbours, and to about 0.03 electron. A positive imbalance makes Vzz more positive, but uneven p orbitals, which aren't counted, often outweigh it.", "At Mg and P, a coarser mesh of k-points may change the gradient by up to a quarter, or by 0.04 × 10²¹ V/m² where it is small.", "The remaining notes are on the crystal's structure and ground state.", "In its magnetic order, a distortion strains the crystal by up to 1.8% and shifts atoms by up to 0.05 Å, which is averaged out in the structure that is given."]}, "run_times": {"this_property": ["r²SCAN single point with electric field gradients, 2 runs (12 atoms, spin-polarised): 25 s (480 k-points) and 55 s (1,056 k-points) on 16 vCPUs (Intel Xeon).", "r²SCAN single point (12 atoms, 480 k-points, spin-polarised): 18 s on 16 vCPUs (AMD EPYC).", "Together these used 26 vCPU-minutes."]}}